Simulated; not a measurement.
{"formula": "Rb3Bi2ScSe6", "space_group": "C2/m", "property": "electric field gradients and quadrupole couplings", "method": {"name": "r²SCAN+rVV10", "program": "dft", "known_error": "In our tests on 74 crystals, 83 quadrupole couplings of various elements lay typically 10% from the measured ones, and within 25% four times in five, though small ones can be far off."}, "notes": ["The gradients are for atoms at rest. Vzz is the tensor's principal value of largest size. A coupling is the size of eQVzz/h, for the isotope's tabulated quadrupole moment Q (Stone, IAEA, INDC(NDS)-0833, 2021, and for Bi arXiv:2503.19488). A site's number counts its element's sites in the structure's order. The gradients are calculated with harder PAW data than usual, which can change the gradients at elements other than Bi by about a tenth.", "Spin–orbit coupling is left out, which can move the gradients at and beside Bi. In our tests it moved some heavy elements' by next to nothing, and Bi's in Bi₂Se₃ by over half.", "The remaining notes are on the crystal's structure and ground state.", "Without spin–orbit coupling, the gap in r²SCAN+rVV10 of a compound of Pb, Bi or Po can be far wider than the real one, as it is in PbTe and Bi₂Te₃.", "With spin–orbit coupling a gap in r²SCAN+rVV10 is usually too narrow, so it needn't be nearer the real one than the gap without."], "values": {"sites": {"Rb1": {"Vzz_1e21_V_per_m2": -5.47, "asymmetry": 0.08, "isotope": "87Rb", "quadrupole_coupling_size_MHz": 17.7, "highest_NQR_line_MHz": 8.84}, "Rb2": {"Vzz_1e21_V_per_m2": -5.31, "asymmetry": 0.06, "isotope": "87Rb", "quadrupole_coupling_size_MHz": 17.1, "highest_NQR_line_MHz": 8.57}, "Bi": {"Vzz_1e21_V_per_m2": -2.11, "asymmetry": 0.06, "Vzz_axis": "at 56° to its shortest bond (to Se)", "isotope": "209Bi", "quadrupole_coupling_size_MHz": 21.6, "highest_NQR_line_MHz": 3.59}, "Sc": {"Vzz_1e21_V_per_m2": 0.59, "asymmetry": 0.36, "isotope": "45Sc", "quadrupole_coupling_size_MHz": 3.12, "highest_NQR_line_MHz": 0.66}, "Se1": {"Vzz_1e21_V_per_m2": -10.7, "asymmetry": 0.05}, "Se2": {"Vzz_1e21_V_per_m2": -10.6, "asymmetry": 0.05}}}, "structure": {"cell": {"a": 7.29, "b": 12.615, "c": 8.235, "beta": 107.14}, "sites": [["Rb", "2a", 0, 0, 0], ["Rb", "4g", 0, 0.3268, 0], ["Bi", "4h", 0, 0.1659, 0.5], ["Sc", "2d", 0, 0.5, 0.5], ["Se", "4i", 0.2527, 0, 0.6997], ["Se", "8j", 0.2225, 0.343, 0.6969]], "relaxed_in": "r²SCAN+rVV10", "starting_structure": "a calculated one from the Alexandria database"}, "ground_state": {"method": "r²SCAN+rVV10", "program": "dft", "energy_above_hull_meV_per_atom": 3, "magnetic_order": "none"}, "notes_on_the_results": {"notes": ["By Löwdin's projections, Bi's p orbital along the axis of Vzz holds 0.77 electrons, and the two across it 0.74 each on average. These counts move charge from anions to cations, so they compare only between sites with like neighbours, and to about 0.03 electron. In our tests an imbalance of under 0.2 electron followed the gradient poorly."]}, "run_times": {"this_property": ["r²SCAN+rVV10 single point with electric field gradients (12 atoms, 5×5×5 k-mesh, 800 eV cutoff): 24 s on 16 vCPUs (AMD EPYC).", "r²SCAN+rVV10 single point (12 atoms, 5×5×5 k-mesh): 16 s on 16 vCPUs (Intel Xeon).", "Together these used 11 vCPU-minutes."]}}